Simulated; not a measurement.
{"formula": "Sc2Se3", "space_group": "R-3m", "property": "effective masses", "method": {"name": "r²SCAN+rVV10 without spin–orbit coupling or phonons, as the bare bands' conductivity masses, averaged over each edge's carriers at 300 K", "program": "The DFT code and BoltzTraP2 26.3.1", "known_error": "In our tests against HSE06 with spin–orbit coupling, r²SCAN's mean masses were 8% off for the electrons of 12 semiconductors and 13% off for the holes of nine, which were mostly too light."}, "notes": ["A carrier's mass is the harmonic mean over directions.", "The distance to the next band is the least at one k-point, among the states within 0.1 eV of the edge.", "Coordinates of k are in the reciprocal axes of the conventional cell.", "The remaining notes are on the crystal's structure and ground state.", "The gap in r²SCAN+rVV10 is typically 20 to 30% too narrow, by our tests."], "caution": "The crystal's structure or ground state is in some doubt; see the notes after the results.", "values": {"electron_mass_mₑ": 0.69, "electron_masses_by_direction_mₑ": {"in the ab plane": 0.61, "along c": 0.93}, "electron_density_of_states_mass_mₑ": 2.0, "effective_density_of_conduction_states_at_300_K_per_cm3": 7.1e+19, "conduction_bottom_at": "zone-boundary point k = (0.5, 0, 0.5)", "distance_to_the_next_conduction_band_eV": 0.8, "hole_mass_mₑ": 0.76, "hole_masses_by_direction_mₑ": {"in the ab plane": 1.5, "along c": 0.38}, "hole_density_of_states_mass_mₑ": 2.4, "effective_density_of_valence_states_at_300_K_per_cm3": 9.6e+19, "valence_top_at": "near k = (0.08, 0.02, 0)", "distance_to_the_next_valence_band_eV": 0.06}, "structure": {"cell": {"a": 3.856, "c": 28.11}, "sites": [["Sc", "6c", 0, 0, 0.3964], ["Se", "3a", 0, 0, 0], ["Se", "6c", 0, 0, 0.2226]], "relaxed_in": "r²SCAN+rVV10", "starting_structure": "a calculated one from the Alexandria database"}, "ground_state": {"method": "r²SCAN+rVV10", "program": "dft", "energy_above_hull_meV_per_atom": 68, "magnetic_order": "none"}, "notes_on_the_results": {"notes": ["The remaining notes are on the crystal's structure and ground state.", "The crystal lies 68 meV per atom above another structure of this formula, one from the Materials Project in space group Fddd."]}, "run_times": {"this_property": ["r²SCAN+rVV10 single point with band energies, 5 runs (5 atoms, 100 k-points): from 4 s (bands at 1 k-point) to 14 s (bands at 253 k-points) on 4 vCPUs (AMD EPYC), summing to 45 s.", "r²SCAN+rVV10 single point with band energies, 2 runs (5 atoms, 100 k-points, bands at 320 k-points): 7 s each on 16 vCPUs (AMD EPYC).", "BoltzTraP2, band interpolation and Boltzmann transport (5 atoms, 4 bands, 558 irreducible k-points): 37 s on 4 vCPUs (AMD EPYC).", "Together these used 9.2 vCPU-minutes."]}}